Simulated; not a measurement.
{"formula": "MgHfF6", "space_group": "R-3", "property": "Seebeck coefficient against doping and temperature", "of": {"carriers": "electrons"}, "method": {"name": "Boltzmann equation at a constant relaxation time, on r²SCAN's bands with spin–orbit coupling", "program": "The DFT code and BoltzTraP2 26.3.1", "known_error": "In our only tests with gaps over 1 eV in r²SCAN, on three oxides and TiCoSb, whose gaps reach 2.2 eV, it fell short of all 14 measured coefficients, typically by a third."}, "notes": ["BoltzTraP2 interpolated the bands from 91 k-points that symmetry leaves distinct, and misses further points near the edges by about 1 meV.", "Each mass is that of one parabolic band with as many electrons and the same conductivity or Seebeck coefficient.", "The values without an axis are for grains of all orientations side by side.", "While one sign of carrier conducts, the coefficient depends on how the relaxation time changes with energy, and not on its length. The second set of values has scattering in proportion to the density of states, which in doped crystals missed measurements by more, nearly always falling short, and sometimes had the wrong sign.", "Doping only moves the Fermi level in the static crystal's bands, which is crude at 10²¹ per cm³. Phonon drag and polarons are left out, and whether the crystal can be so doped or so heated isn't calculated.", "The remaining notes are on the crystal's structure and ground state.", "The gap of a halide in r²SCAN is typically 25 to 35% too narrow, by our tests."], "caution": "Some of these results are doubtful; see the notes after them.", "structure": {"cell": {"a": 5.497, "c": 13.787}, "sites": [["Mg", "3a", 0, 0, 0], ["Hf", "3b", 0, 0, 0.5], ["F", "18f", 0.0021, 0.4387, 0.7496]], "relaxed_in": "r²SCAN", "starting_structure": "a guess, made by putting other elements into another crystal's structure, and relaxing or resizing it with learned potentials"}, "values": {"net_doping_per_cm3": [1e+18, 1e+19, 1e+20, 1e+21], "seebeck_coefficient_microvolt_per_K": {"300 K": [-876, -678, -479, -280], "600 K": [-917, -719, -520, -322], "900 K": [-951, -754, -556, -358]}, "seebeck_coefficient_with_scattering_by_density_of_states_microvolt_per_K": {"300 K": [-1111, -917, -720, -533], "600 K": [-1111, -914, -715, -515], "900 K": [-1071, -874, -676, -476]}, "seebeck_coefficient_by_axis_microvolt_per_K": {"a": {"300 K": [-880, -682, -483, -284], "600 K": [-927, -729, -531, -332], "900 K": [-965, -768, -570, -372]}, "c": {"300 K": [-872, -674, -475, -276], "600 K": [-906, -708, -510, -310], "900 K": [-935, -737, -539, -340]}}, "conductivity_over_relaxation_time_1e18_per_ohm_m_s": {"300 K": [0.00065, 0.0065, 0.065, 0.63], "600 K": [0.00039, 0.0039, 0.039, 0.38], "900 K": [0.00032, 0.0032, 0.032, 0.32]}, "conductivity_over_relaxation_time_by_axis_1e18_per_ohm_m_s": {"a": {"300 K": [0.00047, 0.0047, 0.047, 0.45], "600 K": [0.0003, 0.003, 0.03, 0.29], "900 K": [0.00026, 0.0026, 0.026, 0.26]}, "c": {"300 K": [0.001, 0.01, 0.1, 0.98], "600 K": [0.00058, 0.0058, 0.058, 0.56], "900 K": [0.00044, 0.0044, 0.044, 0.43]}}, "fermi_level_above_the_conduction_band_bottom_eV": {"300 K": [-0.22, -0.16, -0.1, -0.04], "600 K": [-0.48, -0.36, -0.24, -0.12], "900 K": [-0.75, -0.57, -0.39, -0.21]}, "conductivity_mass_in_electron_masses": {"300 K": [43, 43, 43, 45], "600 K": [72, 72, 72, 74], "900 K": [88, 88, 88, 89]}, "seebeck_mass_in_electron_masses": {"300 K": [19, 19, 19, 19], "600 K": [13, 13, 13, 13], "900 K": [12, 12, 12, 12]}, "highest_power_factor_over_relaxation_time_1e10_W_per_m_K2_s": {"300 K": 4.9, "600 K": 3.9, "900 K": 4.0}, "doping_at_that_power_factor_per_cm3": {"300 K": 1e+21, "600 K": 1e+21, "900 K": 1e+21}, "seebeck_coefficient_at_that_power_factor_microvolt_per_K": {"300 K": -280, "600 K": -322, "900 K": -358}, "gap_of_these_bands_eV": 8.47}, "ground_state": {"method": "r²SCAN", "program": "dft", "energy_above_hull_meV_per_atom": 0, "magnetic_order": "none"}, "notes_on_the_results": {"notes": ["The electrons are so heavy that they may hop rather than move in bands, which the calculation assumes.", "The bands have a gap of 8.47 eV, against a gap of 8.52 eV without spin–orbit coupling.", "Within 0.3 eV of their bottom, the conduction bands have minima at Γ (one valley, shared by 2 bands) and at Γ (one valley, 0.05 eV higher).", "At 300 K and light doping, the undoped crystal's own electrons and holes shrink the second set's values, which then hang on the gap.", "The highest power factor is sought among the dopings of 10¹⁷ to 10²¹ per cm³ that give the coefficient the carriers' own sign, and leave the Fermi level within 0.5 eV of the gap. At 300, 600 and 900 K it is still rising at one of those limits."]}, "run_times": {"this_property": ["r²SCAN+SOC single point with band energies, 2 runs (8 atoms, 98 k-points): 8 s (bands at 60 k-points) and 13 s (bands at 56 k-points) on 16 vCPUs.", "r²SCAN+SOC single point with band energies (8 atoms, 98 k-points, bands at 3 k-points): 16 s on 4 vCPUs (Intel Xeon).", "BoltzTraP2, band interpolation and Boltzmann transport (8 atoms, 13 bands, 91 irreducible k-points): 10 s on 4 vCPUs (Intel Xeon).", "BoltzTraP2, band interpolation and search for valleys (8 atoms, 13 bands, 91 irreducible k-points): 3 s on 4 vCPUs (AMD EPYC).", "Together these used 7.5 vCPU-minutes."]}}